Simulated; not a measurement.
{"formula": "TiV2C2", "space_group": "Immm", "property": "surface energy and work function", "of": {"face": "(0 1 1)", "termination": "V, with C at 0.53 Å beneath it as cut"}, "method": {"name": "r²SCAN on a slab", "program": "dft", "known_error": "In our r²SCAN tests, work functions were 0.2 eV too low on average and up to 0.7 (37 faces of 16 crystals), and five elements' mean surface energies within 21% of measurement; compounds' are untested."}, "notes": ["The surface stress is rough: in our test on one face of a metal, it went from 0.8 to 1.9 N/m with the mesh and the thickness.", "The cut breaks 26.6 Ti–V (3.05 Å), 13.3 V–C (2.02 Å) and 13.3 V–V (2.74 Å) bonds per nm², for the two new faces together.", "The slab is bare and stoichiometric. A learned potential (PET-OMat) chose its cut and starting positions, from which r²SCAN relaxed it. A reconstruction may have been missed, and no other thickness was tried."], "structure": {"cell": {"a": 2.996, "b": 4.008, "c": 9.201}, "sites": [["Ti", "2a", 0, 0, 0], ["V", "4i", 0, 0, 0.3107], ["C", "4j", 0.5, 0, 0.1653]], "relaxed_in": "r²SCAN", "starting_structure": "a calculated one from the Alexandria database", "slab": {"atoms": 20, "thickness_A": 14.7, "surface_cell": {"a": 3.0, "b": 5.24, "gamma": 73.4}}}, "values": {"surface_energy_J_per_m2": 2.75, "work_function_eV": 3.44, "tensile_surface_stress_averaged_over_directions_N_per_m": 1.8, "outer_atoms_move_out_from_slab_middle_A": {"V": -0.12}}, "ground_state": {"method": "r²SCAN", "program": "dft", "energy_above_hull_meV_per_atom": 13, "magnetic_order": "none"}, "run_times": {"this_property": ["The learned potential PET-OMat, first guess at the structure, which DFT may not use (5 atoms): 10 s on 4 vCPUs (AMD EPYC).", "The learned potential PET-OMat, screening and relaxations of candidate slabs, 3 runs (at most 112 atoms): from 40 s (1 face) to 2.7 min (14 faces) on 16 vCPUs (AMD EPYC), summing to 4.0 min.", "r²SCAN relaxation in a fixed cell, 4 runs (cell with vacuum): from 19 s (15 atoms, 117 k-points, 5 steps) to 37 s (30 atoms, 63 k-points, 5 steps) on 16 vCPUs (AMD EPYC), summing to 1.9 min.", "r²SCAN single point, 3 runs (cell with vacuum): from 17 s (15 atoms, 266 k-points) to 69 s (30 atoms, 196 k-points) on 16 vCPUs, summing to 1.9 min.", "r²SCAN single point, 4 runs: from 53 s (5 atoms, 3,990 k-points) to 3.1 min (20 atoms, 209 k-points, cell with vacuum) on 4 vCPUs, summing to 6.0 min.", "r²SCAN single point (10 atoms, 2,100 k-points): 4 s on one H100 GPU.", "Together these used 2.5 vCPU-hours and 4 s of an H100.", "These runs were for 4 cuts of its faces together."]}}